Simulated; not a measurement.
{"formula": "Pb2Mn(HF2)F8", "space_group": "P-1", "property": "magnetic ground state among collinear orders", "method": {"name": "r²SCAN+U (U = 1.7 eV on Mn)", "program": "dft", "known_error": "On oxides and halides with a U in our tests, it told rightly whether a magnet has a net moment or is an antiferromagnet in 158 of 184, missed measured ordered moments by 0.3 μB on average, and gave an order to 10 of 11 that really have none. Its competing phases and elements may have used any of our builds. Put on one zero, their energies agreed within 0.13 meV per atom in nine of ten, but about one magnetic run in fifty ended in another state."}, "notes": ["The moments are spins alone, and a site's is that within a sphere whose radius is about 0.4 of its atom's shortest bond.", "A label such as F1 counts that element's sites, in the structure's order.", "The values with spin–orbit coupling rest on a further run, with no atom moved and the spins started along c. All the others leave it out.", "In our tests on five chlorides and bromides, the gap in r²SCAN with a U was up to 1.5 eV too narrow. We have tested no fluoride, whose gap may be several eV too narrow."], "caution": "Some of these results are doubtful; see the notes after them.", "values": {"magnetic_order": "antiferromagnetic", "kind_of_order_is_decided_in_this_method": true, "net_moment_μB_per_formula_unit": 0.0, "site_moments_μB": {"Pb": [0.08, -0.08], "Mn": [2.48, -2.48], "F1": [0.04, -0.04], "F3": [0.14, -0.14]}, "with_spin_orbit": {"sizes_of_spin_moments_μB": {"Mn": 2.48}}, "without_it_on_the_same_k_points": {"sizes_of_spin_moments_μB": {"Mn": 2.48}}, "list_of_orders": [{"order": "the ground state's order (spins opposed in none of the Mn–Mn pairs at 4.52 Å, all at 4.71 Å and all at 8.46 Å)", "energy_meV_per_magnetic_atom": -1.5}, {"order": "parallel spins", "energy_meV_per_magnetic_atom": 0}, {"order": "spins opposed in none of the Mn–Mn pairs at 4.52 Å, none at 4.71 Å and half at 8.46 Å", "energy_meV_per_magnetic_atom": 14.6}, {"order": "spins opposed in all of the Mn–Mn pairs at 4.52 Å, all at 4.71 Å and none at 8.46 Å", "energy_meV_per_magnetic_atom": 17.4}]}, "structure": {"cell": {"a": 4.532, "b": 4.704, "c": 8.431, "alpha": 87.79, "beta": 75.75, "gamma": 85.45}, "sites": [["Pb", "2i", 0.3523, 0.4989, 0.2924], ["Mn", "1a", 0, 0, 0], ["H", "1f", 0.5, 0, 0.5], ["F", "2i", 0.0754, 0.1433, 0.1803], ["F", "2i", 0.1857, 0.2789, 0.8697], ["F", "2i", 0.2211, 0.5132, 0.578], ["F", "2i", 0.3485, 0.7688, 0.9689], ["F", "2i", 0.4031, 0.0179, 0.3878]], "relaxed_in": "r²SCAN+U (U = 1.7 eV on Mn)", "starting_structure": "a calculated one from the Open Quantum Materials Database"}, "ground_state": {"method": "r²SCAN+U", "program": "dft", "energy_above_hull_meV_per_atom": 86}, "notes_on_the_results": {"notes": ["By their coarse meshes of k-points, the list's energies can be several meV off.", "Started from a learned potential's guess instead, DFT relaxes the crystal into another form, with space group P-1 and 12.75 Å³ per atom, which is 11 meV per atom lower, and which the energy above the hull doesn't count. That form is antiferromagnetic, with moments of up to 2.52 μB within atomic spheres.", "Spins are parallel out to 4.53 Å, and opposed in all of the Mn–Mn pairs at 4.70 Å and in all at 6.27 Å. The spins form alternating (011) layers, 4.1 Å apart.", "This is the lowest state found from 18 collinear starts. The list's distances and energies, per Mn, are from rougher runs with fewer k-points, on the structure relaxed from parallel spins. With the two compared states relaxed and with the full k-points, this state lies 4.5 meV per Mn below parallel spins. The list leaves out further states, from +28 up.", "The electrons with a U may settle in several states, and this is the lowest that a search found in this cell."]}}